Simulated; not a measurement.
{"formula": "Sc9MgHf2", "space_group": "P4/mmm", "property": "orbital make-up of the electronic states", "method": {"name": "r²SCAN, with Löwdin's projections of the states", "program": "our DFT code", "known_error": "In our tests on 61 crystals, our DFT code and VASP agreed within 0.05 eV on a centre and 1 point on a share nine times in ten, but another choice of orbitals often changes a share by 10 to 60% of itself, and typically moves a centre by 0.1 eV, or by 0.3 for an early metal's d and 0.7 for a metal's p."}, "notes": ["Our DFT code projects the states on free atoms' orbitals, made orthogonal by Löwdin's method, and our own script averages over energy, so counts and shares are approximate.", "A shell's centre is the mean energy of the middle 80% of its filled states, over all its element's atoms, and its marks are the means around their 10% and 90% points. Its count includes its share of the bonds, so a formally empty shell has one too.", "Energies are from the Fermi level, and states are counted down to −17 eV. A shell may have gaps between its marks, so its centre is a mean and needn't be a level. Weight in a distant band can pull a mark far out, and the centre too.", "Densities of states are of both spins, and are converged to about 5%, except beside narrow peaks and in dips. Those at the Fermi level are averaged over about 0.1 eV, so beside a steep edge they take in its tail.", "The rest of the states lies in shells that aren't named, such as most elements' outer s, or in no orbital, as between the atoms. Most metals' empty p shells aren't projected on, so their neighbours' counts and shares take in part of that weight.", "The d shell of Sc is wide enough to take in part of the neighbours' states, so its weight in the filled states and at the Fermi level can be too high.", "These states are calculated without spin–orbit coupling, which would split Hf 5d."], "caution": "The crystal's structure or ground state is in some doubt; see the notes after the results.", "values": {"filled_shells": {"Sc 3d": {"electrons_per_atom": 1.9, "centre_eV": -0.92, "lower_mark_eV": -2.2, "upper_mark_eV": -0.2}, "Hf 5d": {"electrons_per_atom": 3.3, "centre_eV": -0.94, "lower_mark_eV": -2.2, "upper_mark_eV": -0.2}}, "states_at_the_fermi_level_per_eV_per_atom": 1.0, "mean_states_per_eV_per_atom_in_ranges_from_the_fermi_level": {"−1.5 to 0 eV": 1.17, "−0.3 to 0 eV": 1.34, "0 to 0.3 eV": 1.15, "0 to 1.5 eV": 1.39}, "shares_at_the_fermi_level_percent": {"Sc 3d": 63, "Hf 5d": 20, "the rest": 17}, "states_at_the_fermi_level_per_eV_per_atom_of_its_element": {"Sc 3d": 0.84, "Hf 5d": 1.2}}, "structure": {"cell": {"a": 4.611, "c": 13.628}, "sites": [["Sc", "1a", 0, 0, 0], ["Sc", "2e", 0, 0.5, 0.5], ["Sc", "2g", 0, 0, 0.3301], ["Sc", "4i", 0, 0.5, 0.1742], ["Mg", "1c", 0.5, 0.5, 0], ["Hf", "2h", 0.5, 0.5, 0.3359]], "relaxed_in": "r²SCAN", "starting_structure": "a calculated one from the Alexandria database"}, "ground_state": {"method": "r²SCAN", "program": "our DFT code", "energy_above_hull_meV_per_atom": 89, "magnetic_order": "antiferromagnetic", "kind_of_order_is_decided_in_this_method": false}, "notes_on_the_results": {"notes": ["Within 1.5 eV of the Fermi level the density of states, per eV and atom and averaged over about 0.1 eV, is highest (1.72) at −0.35 eV. Within 1.5 eV of the Fermi level it is lowest (0.79) at −1.30 eV.", "The remaining notes are on the crystal's structure and ground state.", "The magnetic order is undecided, since the lowest states are too close to rank with confidence. DFT often gives a metal weak moments that the real one lacks, so this one's may not be real."]}, "run_times": {"this_property": ["Our DFT code, r²SCAN single point with density of states, 2 runs (24 atoms, 192 k-points, 588-point k-mesh for the density of states, spin-polarised): 2.9 min each on 16 vCPUs (AMD EPYC)."]}}